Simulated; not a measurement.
{"formula": "Cs2RbIrBr6", "space_group": "Fm-3m", "property": "electric field gradients and quadrupole couplings", "method": {"name": "r²SCAN+rVV10", "program": "dft", "known_error": "In our tests on 74 crystals, 83 quadrupole couplings of various elements lay typically 10% from the measured ones, and within 25% four times in five, though small ones can be far off."}, "notes": ["The gradients are for atoms at rest. Vzz is the tensor's principal value of largest size. A coupling is the size of eQVzz/h, for the isotope's tabulated quadrupole moment Q (Stone, IAEA, INDC(NDS)-0833, 2021).", "Spin–orbit coupling is left out, which can move the gradients at and beside Ir. In our tests it moved some heavy elements' by next to nothing, and Bi's in Bi₂Se₃ by over half.", "The remaining notes are on the crystal's structure and ground state.", "In our tests on compounds of Rh, Ir, Pd, Pt or Au with oxygen or a halogen, the gap in r²SCAN+rVV10 was typically 30 to 50% narrower than HSE06's, which may itself be too wide.", "With spin–orbit coupling a gap in r²SCAN+rVV10 is usually too narrow, so it needn't be nearer the real one than the gap without."], "values": {"sites": {"Cs": {"Vzz_1e21_V_per_m2": 0.0}, "Rb": {"Vzz_1e21_V_per_m2": 0.0}, "Ir": {"Vzz_1e21_V_per_m2": 0.0}, "Br": {"Vzz_1e21_V_per_m2": 38.6, "asymmetry": 0.0, "Vzz_axis": "along ⟨100⟩ (towards a neighbouring Ir)", "isotope": "79Br", "quadrupole_coupling_size_MHz": 288, "highest_NQR_line_MHz": 144}}}, "structure": {"cell": {"a": 11.262}, "sites": [["Cs", "8c", 0.25, 0.25, 0.25], ["Rb", "4a", 0, 0, 0], ["Ir", "4b", 0.5, 0.5, 0.5], ["Br", "24e", 0.2791, 0, 0]], "relaxed_in": "r²SCAN+rVV10", "starting_structure": "a calculated one from the Alexandria database"}, "ground_state": {"method": "r²SCAN+rVV10", "program": "dft", "energy_above_hull_meV_per_atom": 34, "magnetic_order": "none"}, "notes_on_the_results": {"notes": ["Among the atoms of Br, Vzz lies along 3 different directions.", "By Löwdin's projections, Br's p orbital along the axis of Vzz holds 1.59 electrons, and the two across it 1.91 each on average. These counts move charge from anions to cations, so they compare only between sites with like neighbours, and to about 0.03 electron. In our tests such counts followed large changes of a gradient, but not always those of about 10%."]}, "run_times": {"this_property": ["r²SCAN+rVV10 single point with electric field gradients (10 atoms, 5×5×5 k-mesh): 20 s on 4 vCPUs (Intel Xeon).", "r²SCAN+rVV10 single point (10 atoms, 5×5×5 k-mesh): 21 s on 4 vCPUs (Intel Xeon).", "Together these used 2.7 vCPU-minutes."]}}